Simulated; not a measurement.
{"formula": "MnCu4In", "space_group": "F-43m", "property": "magnetic moments under pressure", "method": {"name": "r²SCAN, from cells of slightly less and more volume with the shape and atoms relaxed, at 0 K", "program": "dft", "known_error": "In our tests of r²SCAN on three strongly magnetic metals, the net moment's fall with pressure was within 12% of the measured one in two of them, but three times too small in YFe₂, and in 29 crystals whose d ln m/d ln V was 1 or more, another meta-GGA found no magnetic order in half, and typically differed by a factor of two in the rest."}, "notes": ["The remaining notes are on the crystal's structure and ground state.", "r²SCAN can give a metal moments that are too large, or that the real one lacks, and can choose the wrong order."], "structure": {"cell": {"a": 6.91}, "sites": [["Mn", "4a", 0, 0, 0], ["Cu", "16e", 0.6254, 0.6254, 0.6254], ["In", "4c", 0.25, 0.25, 0.25]], "relaxed_in": "r²SCAN", "starting_structure": "a calculated one from the Alexandria database"}, "values": {"log_moment_slope_with_log_volume": 0.27, "hydrostatic_bulk_modulus_GPa": 126}, "ground_state": {"method": "r²SCAN", "program": "dft", "energy_above_hull_meV_per_atom": 0, "magnetic_order": "ferromagnetic"}, "notes_on_the_results": {"notes": ["With 2% less and more volume (steps of 0.02 in ln V), and the shape and atoms relaxed, in the same magnetic order, the pressure changes by +2.64 and −2.40 GPa, which is a bulk modulus of 126 GPa.", "The integral of the spin density's size, which is 0.80 μB per atom, changes by −0.55% when squeezed and by +0.53% when stretched, so d ln m/d ln V is 0.27. The net moment changes by −0.020 and +0.019 μB per formula unit."]}, "run_times": {"this_property": ["r²SCAN relaxation in a fixed cell, 3 runs (6 atoms, 10×10×10 k-mesh, spin-polarised): from 7 s (2 steps) to 11 s (3 steps) on 16 vCPUs (AMD EPYC), summing to 26 s."]}}